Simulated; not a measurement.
{"formula": "CsBa2SnS4Cl", "space_group": "P2_1/c", "property": "relaxed structure and ground state", "method": {"name": "BEEF-vdW", "program": "VASP 6.6.1", "in_general": "The crystal is relaxed with density functional theory in VASP, a plane-wave PAW code, using BEEF-vdW, a nonlocal van der Waals functional that was trained on molecules, solids and surfaces, with spin. DFT starts from a learned potential's guess (PET-MAD or PET-OMat) where that lies near the starting structure, and from the starting structure too where the guess goes far. A few collinear magnetic orders are tried wherever a moment survives, and the relaxation keeps the starting symmetry unless such an order lowers it. All this is at 0 K, for perfectly ordered crystals, without zero-point energy, spin–orbit coupling or a Hubbard U. VASP gives the energies, forces and stresses, and our own optimiser moves the atoms and the cell, with the stress corrected for the finite cutoff."}, "structure": {"cell": {"a": 10.129, "b": 9.044, "c": 12.875, "beta": 91.09}, "sites": [["Cs", "4e", 0.0236, 0.0879, 0.3269], ["Ba", "4e", 0.2488, 0.5999, 0.4782], ["Ba", "4e", 0.4796, 0.0963, 0.3205], ["Sn", "4e", 0.26, 0.187, 0.5982], ["S", "4e", 0.0626, 0.176, 0.0573], ["S", "4e", 0.2845, 0.1255, 0.7812], ["S", "4e", 0.2881, 0.5362, 0.9985], ["S", "4e", 0.4447, 0.1548, 0.0634], ["Cl", "4e", 0.285, 0.6693, 0.7225]], "relaxed_in": "BEEF-vdW", "starting_structure": "a measured one from the Crystallography Open Database", "before_relaxation": {"space_group": "P2_1/c", "cell": {"a": 9.946, "b": 8.793, "c": 12.532, "beta": 90.75}, "sites": [["Cs", "4e", 0.0214, 0.0842, 0.3283], ["Ba", "4e", 0.2477, 0.602, 0.4766], ["Ba", "4e", 0.4796, 0.0921, 0.3224], ["Sn", "4e", 0.2576, 0.1886, 0.5996], ["S", "4e", 0.0596, 0.1749, 0.0592], ["S", "4e", 0.2813, 0.1278, 0.7847], ["S", "4e", 0.2826, 0.5386, 0.9997], ["S", "4e", 0.4465, 0.1598, 0.0626], ["Cl", "4e", 0.2836, 0.6718, 0.726]]}}, "values": {"volume_Å3_per_atom": 32.76, "density_g_per_cm3": 3.89, "formation_energy_eV_per_atom": -1.675, "band_gap_eV": 2.58, "least_direct_gap_eV": 2.6, "magnetic_order": "none"}, "measured": ["Measured at 153 K: a = 9.946 Å, b = 8.793 Å, c = 12.532 Å and β = 90.75° (Li et al., Journal of Solid State Chemistry, 2015; COD 1561913). The relaxed volume is 7.6% larger. In the measured cell, the relaxed fractional coordinates put every atom within 0.07 Å of its measured place."], "notes_on_the_results": {"notes": ["Relaxed CsBa₂SnS₄Cl: space group P2_1/c, 36 atoms in the primitive cell, 32.76 Å³ per atom, 3.89 g/cm³", "Neighbours: Cs has 7 S at 3.59 to 4.11 Å, 2 Cl at 3.79 and 3.86 Å and 1 Sn at 3.93 Å. Ba1 has 6 S at 3.20 to 3.33 Å and 2 Cl at 3.22 and 3.92 Å. Ba2 has 6 S (5 at 3.23 to 3.40 and 1 at 3.87 Å), 2 Cl at 3.25 and 3.34 Å and 1 Sn at 3.81 Å [1 more S at 4.33 Å]. Sn has 4 S (2 at 2.40, 1 at 2.41 and 1 at 2.43 Å) [SnS₄ tetrahedron, angles 105 to 115°]. S1 has 1 Sn at 2.40 Å, 2 Ba at 3.25 and 3.30 Å and 3 Cs (1 at 3.59, 1 at 3.67 and 1 at 4.11 Å). S2 and S3 have 1 Sn at 2.41 to 2.43 Å, 3 Ba at 3.23 to 3.40 Å and 2 Cs at 3.62 to 3.94 Å. S4 has 1 Sn at 2.40 Å and 4 Ba (3 at 3.20 to 3.36 and 1 at 3.87 Å). Cl has 4 Ba (3 at 3.22 to 3.34 and 1 at 3.92 Å) and 2 Cs at 3.79 and 3.86 Å.", "Formation energy: −1.675 eV per atom, from bcc Cs (space group Im-3m), bcc Ba (space group Im-3m), grey Sn (space group Fd-3m), orthorhombic S₈ (space group Fddd) and Cl₂ molecules.", "Magnetism: no moments survive from a start with parallel spins.", "Band gap (BEEF-vdW): 2.58 eV, indirect, from the zone-boundary point k = (0, 0.5, 0.5) to Γ. The least direct gap is 2.60 eV, at Γ. Here k is in the reciprocal axes of the conventional cell."]}, "run_times": {"this_calculation": ["The learned potential PET-MAD, first guess at the structure, which DFT may not use (36 atoms): 11 s on 4 vCPUs (Intel Xeon).", "VASP, BEEF-vdW single point, 2 runs (36 atoms): 3.9 min (4 k-points, spin-polarised, light settings) and 12 min (24 k-points) on 32 vCPUs.", "The learned potential PET-OMat, finite-difference Hessian to precondition DFT's relaxation (36 atoms): 12 s on 4 vCPUs (Intel Xeon).", "VASP, BEEF-vdW relaxation (36 atoms, 4 k-points, 4 steps): 17 min on 32 vCPUs (AMD EPYC).", "VASP, BEEF-vdW single point with band energies (36 atoms, 8 k-points, bands at 58 k-points): 59 min on 32 vCPUs (Intel Xeon).", "Together these used 49 vCPU-hours."]}}